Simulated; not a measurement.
{"formula": "Gd3NbO4S3", "space_group": "Pna2_1", "property": "electric field gradients and quadrupole couplings", "method": {"name": "r²SCAN", "program": "dft", "known_error": "In our tests on 74 crystals, none a known magnet or with a U, 83 quadrupole couplings lay typically 10% from the measured ones, but small ones can be far off, and in four salts with nearly degenerate d orbitals Fe's Mössbauer splittings were mostly 1.6 to 3 times too large."}, "notes": ["The gradients are for atoms at rest. Vzz is the tensor's principal value of largest size. A coupling is the size of eQVzz/h, for the isotope's tabulated quadrupole moment Q (Stone, IAEA, INDC(NDS)-0833, 2021). A site's number counts its element's sites in the structure's order.", "Spin–orbit coupling is left out, which can move the gradients at and beside Gd. In our tests it moved some heavy elements' by next to nothing, and Bi's in Bi₂Se₃ by over half.", "The gradient at Gd1, Gd2 and Gd3 is less sure than the known error says: in our tests on three metals, Gd's was 0.4 to 1.6 times the measured one.", "The gradients are those of the magnetic state, whose order, uneven filling of the orbitals or slight distortion can give a site a gradient or an asymmetry that the structure's symmetry forbids. Where it makes a site's atoms differ, the largest is given. An NQR line leaves out the hyperfine field of that order, which would split it.", "The remaining notes are on the crystal's structure and ground state.", "The gap in r²SCAN is typically 20 to 30% too narrow, by our tests.", "r²SCAN can choose the wrong magnetic order, or give one to a crystal that really has none."], "caution": "Some of these results are doubtful; see the notes after them.", "structure": {"cell": {"a": 6.651, "b": 14.26, "c": 7.595}, "sites": [["Gd", "4a", 0.2172, 0.1558, 0], ["Gd", "4a", 0.2237, 0.918, 0.2441], ["Gd", "4a", 0.2267, 0.1644, 0.4892], ["Nb", "4a", 0.1802, 0.9279, 0.756], ["O", "4a", 0.1161, 0.8684, 0.9723], ["O", "4a", 0.1225, 0.887, 0.523], ["O", "4a", 0.1344, 0.0721, 0.2536], ["O", "4a", 0.1426, 0.0621, 0.7382], ["S", "4a", 0.0017, 0.2729, 0.7515], ["S", "4a", 0.0253, 0.4938, 0.4692], ["S", "4a", 0.0481, 0.2972, 0.2364]], "relaxed_in": "r²SCAN", "starting_structure": "a measured one from the Crystallography Open Database"}, "values": {"sites": {"Gd1": {"Vzz_1e21_V_per_m2": 12.9, "asymmetry": 0.67, "isotope": "155Gd", "quadrupole_coupling_size_MHz": 396, "highest_NQR_line_MHz": 213}, "Gd2": {"Vzz_1e21_V_per_m2": 12.6, "asymmetry": 0.64, "isotope": "155Gd", "quadrupole_coupling_size_MHz": 388, "highest_NQR_line_MHz": 207}, "Gd3": {"Vzz_1e21_V_per_m2": 16.2, "asymmetry": 0.68, "isotope": "155Gd", "quadrupole_coupling_size_MHz": 499, "highest_NQR_line_MHz": 268}, "Nb": {"Vzz_1e21_V_per_m2": 13.9, "asymmetry": 0.8, "Vzz_axis": "at 60° to its shortest bond (to O)", "isotope": "93Nb", "quadrupole_coupling_size_MHz": 107, "highest_NQR_line_MHz": 16.9}, "O1": {"Vzz_1e21_V_per_m2": -2.07, "asymmetry": 0.74, "isotope": "17O", "quadrupole_coupling_size_MHz": 1.28, "highest_NQR_line_MHz": 0.354}, "O2": {"Vzz_1e21_V_per_m2": 2.31, "asymmetry": 0.6, "isotope": "17O", "quadrupole_coupling_size_MHz": 1.43, "highest_NQR_line_MHz": 0.404}, "O3": {"Vzz_1e21_V_per_m2": 2.63, "asymmetry": 0.65, "isotope": "17O", "quadrupole_coupling_size_MHz": 1.63, "highest_NQR_line_MHz": 0.456}, "O4": {"Vzz_1e21_V_per_m2": -2.38, "asymmetry": 0.95, "isotope": "17O", "quadrupole_coupling_size_MHz": 1.47, "highest_NQR_line_MHz": 0.393}, "S1": {"Vzz_1e21_V_per_m2": -1.85, "asymmetry": 0.37, "isotope": "33S", "quadrupole_coupling_size_MHz": 3.11, "highest_NQR_line_MHz": 1.59}, "S2": {"Vzz_1e21_V_per_m2": 3.95, "asymmetry": 0.48, "isotope": "33S", "quadrupole_coupling_size_MHz": 6.63, "highest_NQR_line_MHz": 3.44}, "S3": {"Vzz_1e21_V_per_m2": 3.19, "asymmetry": 0.77, "isotope": "33S", "quadrupole_coupling_size_MHz": 5.35, "highest_NQR_line_MHz": 2.92}}}, "ground_state": {"method": "r²SCAN", "program": "dft", "energy_above_hull_meV_per_atom": 0, "magnetic_order": "antiferromagnetic", "kind_of_order_is_decided_in_this_method": false}, "notes_on_the_results": {"notes": ["By Löwdin's projections, Nb's d orbitals hold 3.17 electrons, and dxy + dx²−y² − (dxz + dyz)/2 − dz² is +0.08, with z along the axis of Vzz. These counts move charge from anions to cations, so they compare only between sites with like neighbours, and to about 0.03 electron. A positive imbalance makes Vzz more positive, but uneven p orbitals, which aren't counted, often outweigh it.", "Where the asymmetry is near 1, Vzz's sign and axis say little.", "The remaining notes are on the crystal's structure and ground state.", "The magnetic order is undecided, since the lowest states are too close to rank with confidence."]}, "run_times": {"this_property": ["r²SCAN single point with electric field gradients (44 atoms, 60 k-points, spin-polarised): 4.4 min on 16 vCPUs (AMD EPYC).", "r²SCAN single point (44 atoms, 60 k-points, spin-polarised): 5.0 min on 16 vCPUs (AMD EPYC).", "Together these used 2.5 vCPU-hours."]}}